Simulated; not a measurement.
{"step": "CH2CCCHCHCHCO* → CH2CCCHCHCHC* + O*", "face": "Rh(211)", "about": "Part of a network of reactions for the thermal atomic layer deposition of Rh on itself. The slab was cut from the crystal at rev-vdW-DF2's lattice (a = 3.811 Å), and is 8.4 Å thick, with its lowest 50% of atoms held. It has (111) terraces three atoms wide, between (100) steps. In rev-vdW-DF2's tests of this slab with Cl, CO and an adatom, a finer k-mesh than the energies' moved an energy of adsorption by up to 0.02 eV (1.3%), a wider cell (where the site was the same) by 0.006 eV (0.4%), and more held layers by 0.03 eV (1.7%), where the percentages are of those energies' mean size. The clean slab has no moment in rev-vdW-DF2, but r²SCAN+rVV10 has a magnetic state that is 2 meV an atom lower, which isn't used.", "method": "Plane-wave PAW DFT in our DFT code. rev-vdW-DF2 made the structures and vibrations, from starts that learned potentials proposed, and r²SCAN+rVV10, optB88-vdW and RPBE are single points on those structures. optB88-vdW is close kin to rev-vdW-DF2, so their agreement shows little, and RPBE has no dispersion, so it binds large fragments too weakly. A star marks what is adsorbed. Each fragment is alone in its cell on a clean face, where a film that grows is crowded and rough. Energies are electronic, with no zero-point energy unless they say so. The slab is Rh72, with its lowest 36 atoms held, in a cell of 1.07 nm² by 25 Å, with a dipole correction. Its k-mesh is 2×2 shifted for structures and 3×3 for energies, which are extrapolated from a Gaussian smearing of 0.2 eV. Each energy had a search for lower electronic states. rev-vdW-DF2's also tested for a magnet, and the other methods have spin only where it found one. Wavenumbers are with the slab held still, so by the reduced mass the stretch of a bond to one of its atoms is too low, by up to about half where that atom is much the lighter. Reactants and products are each at their lowest found, and apart, from runs that aren't among those timed here. Atoms count as bonded within 1.22 times the sum of their covalent radii plus 0.1 Å, and hollows of different stacking aren't told apart.", "search": "The learned potential PET-MAD began 18 scans and 40 guesses with the bonds half made, and refined the lowest, which it also tried at 24 other places. Another learned potential climbed from 32 copies of the lowest tops. DFT tried 4 of the lowest paths, and a lower one may exist. Moves between sites and conformers are taken to be faster than the step. One calculator jumped between all these structures, which is the likely cause of any warning on its trajectory's energy.", "known_errors": ["Against 15 barriers of small molecules on Ru, Rh, Ir and NiAl, derived from measurements (three are those of functionals that match molecular beams, one of them RPBE), the mean absolute error was 0.41 eV (46% of the mean size) in rev-vdW-DF2, 0.50 (55%) in r²SCAN+rVV10, 0.35 (39%) in optB88-vdW and 0.16 (18%) in RPBE. On average rev-vdW-DF2 put the 7 from the gas 0.56 eV (77%) too low, the 5 splittings on the surface 0.29 eV (31%) too low and the 3 recombinations 0.28 eV (22%) too high. In rev-vdW-DF2, 29 differences between them of over 0.2 eV (0.87 on average) were 58% off, and 86% had the right sign. So rev-vdW-DF2 missed our pass mark (0.2 eV and 25%, with differences under 50% off and 85% right in sign). RPBE met it. Trends between faces are barely tested. No measured case had a halogen, a precursor or a large ligand, or was on Mo or a silicide.", "A random 162 steps were searched again on PET-MAD alone, about three times as hard and from another seed. In rev-vdW-DF2 its top was over 0.1 eV lower (about 14% of a typical barrier) in 24, and that much higher in 11. Only 10 of the lower ones were converged saddles that lead to the products, and those were at most 0.5 eV lower.", "As a test of the program alone, VASP made r²SCAN+rVV10 single points on the same structures for 1099 steps of smaller fragments without spin. Its barriers differed from our DFT code's by a mean 0.004 eV (0.6% of their mean size), and by at most 0.03."], "outcome": "The top is a saddle that was converged on DFT's forces, with a negative curvature along its mode. DFT relaxations from its two sides gave the structures before and after it. Those could stop at 0.05 eV/Å, so either may be a shelf and no true minimum.", "top_above_the_reactants_eV": {"rev-vdW-DF2": 0.86, "r²SCAN+rVV10": 0.83, "optB88-vdW": 0.94, "RPBE": 1.2, "range": "0.37 eV, 39% of their mean size (0.11 eV without RPBE)"}, "reaction_energy_eV": {"rev-vdW-DF2": -0.46, "r²SCAN+rVV10": -0.53, "optB88-vdW": -0.43, "RPBE": -0.33, "range": "0.20 eV, 46% of their mean size (0.10 eV without RPBE)", "signs": "agree"}, "rates": {"about": "By transition-state theory, at kT/h over the highest in free energy of the top and the two sides, with no tunnelling, diffusion or count of equivalent paths. Where two fragments meet, a constant is per site, and is to be multiplied by both coverages. The adsorbate's atoms vibrate harmonically on a rigid slab, with imaginary modes and those under 50 cm⁻¹ raised to that, which understates the entropy of what is loosely bound.", "°C": [200, 300, 400], "forward": {"rev-vdW-DF2_zero_point_change_to_the_top_eV": -0.03, "rev-vdW-DF2_prefactor_over_the_top_at_300_°C_per_s": "3.5e+12", "log10_rate_constant_per_s": {"rev-vdW-DF2": [3.7, 5.2, 6.3], "r²SCAN+rVV10": [4.0, 5.5, 6.6], "optB88-vdW": [2.8, 4.5, 5.7], "RPBE": [0.1, 2.3, 3.8], "range": [3.9, 3.2, 2.8], "range_without_RPBE": [1.2, 1.0, 0.9]}}, "backward": {"rev-vdW-DF2_zero_point_change_to_the_top_eV": -0.02, "rev-vdW-DF2_prefactor_over_the_top_at_300_°C_per_s": "5.7e+12", "log10_rate_constant_per_s": {"rev-vdW-DF2": [-1.2, 1.2, 3.0], "r²SCAN+rVV10": [-1.6, 0.9, 2.7], "optB88-vdW": [-1.7, 0.8, 2.6], "RPBE": [-3.4, -0.5, 1.4], "range": [2.2, 1.7, 1.6], "range_without_RPBE": [0.5, 0.4, 0.4]}}}, "in_rev-vdW-DF2": {"apart": {"CH2CCCHCHCHCO*": "C to 1 Rh (×4); C to 2 Rh (×2); C to 3 Rh; O to 1 Rh", "CH2CCCHCHCHC*": "C to 3 Rh; C to 1 Rh (×4); C to 2 Rh (×2)", "O*": "O to 2 Rh"}, "along_the_path": {"before": {"eV_against_the_top_on_the_structures_mesh": -0.69, "parting_C12–O13_Å": 1.35, "bonded": "C to 1 Rh (×4); C to 2 Rh (×2); C to 3 Rh; O to 2 Rh"}, "top": {"eV_against_the_top_on_the_structures_mesh": 0.0, "parting_C12–O13_Å": 1.93, "bonded": "C to 1 Rh (×3); C to 2 Rh; C to 3 Rh (×2); O to 2 Rh"}, "after": {"eV_against_the_top_on_the_structures_mesh": -0.4, "parting_C12–O13_Å": 3.0, "bonded": "C to 1 Rh (×3); C to 2 Rh; C to 3 Rh (×2); O to 2 Rh"}}, "at_the_top": {"bonds_to_the_slab_Å": {"C1–Rh(s)": [2.17], "C4–Rh(s)": [2.03, 2.03], "C5–Rh(s)": [2.08, 2.12, 2.47], "C6–Rh(s)": [2.1], "C10–Rh(s)": [2.15], "C12–Rh(s)": [1.97, 2.0, 2.22], "O13–Rh(s)": [1.91, 2.01]}, "own_bonds_Å": {"C1–C4": 1.41, "C4–C5": 1.44, "C5–C6": 1.48, "C6–C8": 1.44, "C8–C10": 1.43, "C10–C12": 1.44}, "bader_charge_e": -1.2, "bader_charges_e": {"C1": -0.09, "C4": -0.19, "C5": -0.17, "C6": -0.07, "C8": -0.04, "C10": -0.04, "C12": -0.14, "O13": -0.72}, "work_function_eV": {"clean": 5.15, "with_it": 4.55}, "d_band_centre_of_the_bonded_atoms_when_clean_eV": -1.77, "largest_move_of_a_slab_atom_Å": 0.21, "wavenumbers_cm-1": "417i 135 175 218 230 274 313 373 373 404 432 453 496 522 545 576 631 678 759 777 801 863 867 909 943 1011 1078 1129 1152 1289 1337 1352 1383 1426 2992 3002 3040 3055 3097", "structure_Å": "C1 0.00 0.00 2.09; H2 1.02 0.07 2.49; H3 -0.73 -0.50 2.72; C4 -0.41 0.91 1.08; C5 0.31 1.95 0.42; C6 1.00 3.01 1.19; H7 1.82 2.70 1.85; C8 0.29 4.19 1.60; H9 0.77 4.81 2.36; C10 -1.06 4.51 1.25; H11 -1.62 5.20 1.90; C12 -1.75 3.80 0.21; O13 -2.83 2.54 1.18; Rh(s) -0.10 -0.84 0.08; Rh(s) -2.22 0.91 0.17; Rh(s) -0.80 2.71 -1.17; Rh(s) 1.27 1.04 -1.24; Rh(s) 1.74 3.65 -0.67; Rh(s) -0.40 5.37 -0.60; Rh(s) -2.91 4.42 -1.26; Rh(s) -4.38 2.72 0.07"}}, "run_times": ["a search for a fragment's poses with the learned potential PET-MAD (85 atoms): 661 s on 16 vCPUs (Intel Xeon).", "a search for a step's saddles with the learned potential PET-MAD (85 atoms): 801 s on 16 vCPUs (Intel Xeon).", "rev-vdW-DF2 search for a saddle and its ends in our DFT code, with the learned potential PET-MAD choosing the steps, 2 runs (85 atoms): 783 to 798 s each on 16 vCPUs (AMD EPYC).", "rev-vdW-DF2 relaxation of a slab in our DFT code (72 atoms): 34 s on 16 vCPUs (AMD EPYC).", "rev-vdW-DF2 single point on a slab in our DFT code, with a search for lower electronic states, 3 runs (72 to 85 atoms): 25 to 693 s each on 16 vCPUs (AMD EPYC, Intel Xeon).", "r²SCAN+rVV10 single point on a slab in our DFT code, with a search for lower electronic states, 2 runs (72 to 85 atoms): 122 to 274 s each on 16 vCPUs (AMD EPYC, Intel Xeon).", "optB88-vdW single point on a slab in our DFT code, with a search for lower electronic states, 2 runs (72 to 85 atoms): 38 to 114 s each on 16 vCPUs (AMD EPYC, Intel Xeon).", "RPBE single point on a slab in our DFT code, with a search for lower electronic states, 2 runs (72 to 85 atoms): 29 to 83 s each on 16 vCPUs (AMD EPYC, Intel Xeon).", "searches for saddles and their ends with a learned potential, and not DFT (85 atoms): 15 s on one shared H100.", "rev-vdW-DF2 force constants of an adsorbate by finite differences in our DFT code, 3 runs (85 atoms): 412 to 1,727 s each on 16 vCPUs (AMD EPYC, Intel Xeon)."]}